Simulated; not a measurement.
{"formula": "SrCe5P6", "space_group": "C2/m", "property": "electric field gradients and quadrupole couplings", "method": {"name": "r²SCAN+rVV10", "program": "dft", "known_error": "In our tests on 74 crystals, none a known magnet or with a U, 83 quadrupole couplings lay typically 10% from the measured ones, but small ones can be far off, and in four salts with nearly degenerate d orbitals Fe's Mössbauer splittings were mostly 1.6 to 3 times too large."}, "notes": ["The gradients are for atoms at rest. Vzz is the tensor's principal value of largest size. A coupling is the size of eQVzz/h, for the isotope's tabulated quadrupole moment Q (Stone, IAEA, INDC(NDS)-0833, 2021). A site's number counts its element's sites in the structure's order.", "Spin–orbit coupling is left out, which can move the gradients at and beside Ce. In our tests it moved some heavy elements' by next to nothing, and Bi's in Bi₂Se₃ by over half.", "The gradients are those of the magnetic state, whose order, uneven filling of the orbitals or slight distortion can give a site a gradient or an asymmetry that the structure's symmetry forbids. Where it makes a site's atoms differ, the largest is given. An NQR line leaves out the hyperfine field of that order, which would split it.", "The remaining notes are on the crystal's structure and ground state.", "r²SCAN leaves the 4f electron of trivalent Ce at the Fermi level, which can make an insulator a metal. A partly filled 4f shell has several states in r²SCAN, and a calculation can end in one that is up to 0.1 eV per atom above the lowest.", "r²SCAN+rVV10 can give a metal moments that are too large, or that the real one lacks, and can choose the wrong order."], "caution": "Some of these results are doubtful; see the notes after them.", "values": {"sites": {"Sr": {"Vzz_1e21_V_per_m2": -0.16, "asymmetry": 0.9, "Vzz_axis": "along b", "isotope": "87Sr", "quadrupole_coupling_size_MHz": 1.15, "highest_NQR_line_MHz": 0.179}, "Ce1": {"Vzz_1e21_V_per_m2": null}, "Ce2": {"Vzz_1e21_V_per_m2": null}, "Ce3": {"Vzz_1e21_V_per_m2": null}, "P1": {"Vzz_1e21_V_per_m2": 0.39, "asymmetry": 0.06}, "P2": {"Vzz_1e21_V_per_m2": 0.29, "asymmetry": 0.32}}}, "structure": {"cell": {"a": 7.262, "b": 12.571, "c": 7.259, "beta": 109.47}, "sites": [["Sr", "2a", 0, 0, 0], ["Ce", "2d", 0, 0.5, 0.5], ["Ce", "4g", 0, 0.3326, 0], ["Ce", "4h", 0, 0.1651, 0.5], ["P", "4i", 0.2591, 0, 0.7432], ["P", "8j", 0.242, 0.3276, 0.7437]], "relaxed_in": "r²SCAN+rVV10", "starting_structure": "a calculated one from the Alexandria database"}, "ground_state": {"method": "r²SCAN+rVV10", "program": "dft", "energy_above_hull_meV_per_atom": 0, "magnetic_order": "ferromagnetic", "kind_of_order_is_decided_in_this_method": false}, "notes_on_the_results": {"notes": ["In 10²¹ V/m², Vzz comes out as −5.44 (asymmetry 0.33) at Ce1, −1.13 (asymmetry 0.31) at Ce2 and +2.96 (asymmetry 0.01) at Ce3. That isn't given as a value, since the f shell may be partly filled, and this calculation can't be relied on for which of its orbitals are filled.", "At P1 and P2, a coarser mesh of k-points may change the gradient by up to a quarter, or by 0.04 × 10²¹ V/m² where it is small.", "Where the asymmetry is near 1, Vzz's sign and axis say little.", "The remaining notes are on the crystal's structure and ground state.", "The magnetic order is undecided, since the lowest states are too close to rank with confidence."]}, "run_times": {"this_property": ["r²SCAN+rVV10 single point with electric field gradients, 2 runs (12 atoms, spin-polarised): 3.4 min (288 k-points) and 6.6 min (600 k-points) on 16 vCPUs (Intel Xeon)."]}}